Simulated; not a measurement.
{"formula": "Ga2Si2O7", "space_group": "C2/m", "property": "spin–orbit splittings at the band edges", "method": {"name": "r²SCAN with spin–orbit coupling", "program": "dft", "known_error": "In our tests on 11 semiconductors with no atom heavier than tellurium, r²SCAN's split-off energies were typically 5% under the measured ones (in Carrier and Wei, arXiv:cond-mat/0403409), while its gaps are usually too narrow, and its spin splittings have had only one test against measurement (Sakano et al., arXiv:1205.3005)."}, "notes": ["The bands, and so the gap, were made self-consistent with spin–orbit coupling, with no atom moved.", "The crystal has an inversion, which with time reversal keeps every level twofold, so no band's spins are split.", "The remaining notes are on the crystal's structure and ground state.", "The gap in r²SCAN is typically 20 to 30% too narrow, by our tests."], "structure": {"cell": {"a": 6.279, "b": 8.074, "c": 4.669, "beta": 105.13}, "sites": [["Ga", "4g", 0, 0.3111, 0], ["Si", "4i", 0.2248, 0, 0.4043], ["O", "2c", 0, 0, 0.5], ["O", "4i", 0.4077, 0, 0.7284], ["O", "8j", 0.2305, 0.1667, 0.2092]], "relaxed_in": "r²SCAN", "starting_structure": "a calculated one from the Alexandria database"}, "values": {"r²SCAN_gap_without_the_coupling_eV": 4.56, "r²SCAN_gap_with_the_coupling_eV": 4.56, "valence_top_at": "Γ", "conduction_bottom_at": "Γ", "valence_spin_splitting_meV": 0, "valence_spin_splitting_coefficient_α_eV_Å": 0, "conduction_spin_splitting_meV": 0, "conduction_spin_splitting_coefficient_α_eV_Å": 0}, "ground_state": {"method": "r²SCAN", "program": "dft", "energy_above_hull_meV_per_atom": 60, "magnetic_order": "none"}, "notes_on_the_results": {"notes": ["Without the coupling, neither edge is a threefold level that lies clear of the other bands, so no split-off energy is given.", "The remaining notes are on the crystal's structure and ground state.", "Another structure of this formula, one from Alexandria in space group P2_1/c, lies 28 meV per atom below the crystal."]}, "run_times": {"this_property": ["r²SCAN+SOC single point with band energies (11 atoms, 80 k-points, with a search for the band edges over many further k-points): 8 s on 16 vCPUs (AMD EPYC)."]}}